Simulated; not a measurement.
{"formula": "Mg4RhPtSi2", "space_group": "P-6m2", "property": "phonon-limited electrical resistivity", "method": {"name": "Harmonic phonons and their coupling to the electrons by linear response in r²SCAN, without spin–orbit coupling, and then the Boltzmann equation, whose result our own script scales to the converged plasma energy", "program": "dft", "known_error": "In our tests it gave 0.35 to 1.6 times the measured resistivities of 37 compounds, and typically 0.85 times."}, "notes": ["The mesh of phonons stands for a supercell 13 Å wide. The electrons' smearing of 0.4 eV, with which the phonons were calculated, can hide a weak charge-density wave. For the sums over the Fermi surface, the phonons and their coupling were interpolated onto a much denser mesh.", "The resistivity that is given without an axis is the inverse of the conductivity's mean over directions, the mean free path is a mean too, and the plasma energy a root mean square.", "Spin–orbit coupling is left out, which may matter with Pt.", "In our tests on 20 superconductors, λ in r²SCAN was typically 1.5 times the value inferred from experiment."], "caution": "Some of these results are doubtful; see the notes after them.", "values": {"resistivity_300K_microohm_cm": 8.0, "resistivity_by_axis_300K_microohm_cm": {"a": 5.4, "c": 220}, "resistivity_rise_300K_percent_per_K": 0.39, "resistivity_77K_microohm_cm": 0.99, "resistivity_of_8nm_wire_along_best_of_three_axes_300K_microohm_cm": 14, "current_weighted_mean_free_path_300K_nm": 26, "drude_lifetime_300K_fs": 26, "electronic_thermal_conductivity_by_wiedemann_franz_300K_W_per_m_K": 91, "plasma_energy_eV": 4.8, "plasma_energy_by_axis_eV": {"a": 5.9, "c": 0.95}, "root_mean_square_fermi_speed_1e6_m_per_s": 0.96, "states_of_both_spins_at_fermi_level_per_eV_per_atom": 0.16, "electron_phonon_coupling_lambda": 0.17, "transport_electron_phonon_coupling": 0.17, "phonon_energy_below_which_half_of_the_transport_coupling_lies_meV": 21, "phonon_energy_below_which_half_of_the_resistivity_at_77K_lies_meV": 14}, "structure": {"cell": {"a": 4.221, "c": 8.682}, "sites": [["Mg", "2g", 0, 0, 0.3323], ["Mg", "2h", "1/3", "2/3", 0.161], ["Rh", "1a", 0, 0, 0], ["Pt", "1d", "1/3", "2/3", 0.5], ["Si", "1e", "2/3", "1/3", 0], ["Si", "1f", "2/3", "1/3", 0.5]], "relaxed_in": "r²SCAN", "starting_structure": "a calculated one from the Open Quantum Materials Database"}, "ground_state": {"method": "r²SCAN", "program": "dft", "energy_above_hull_meV_per_atom": 0, "magnetic_order": "none"}, "notes_on_the_results": {"notes": ["In μΩ cm, the resistivity is 1207 times the transport coupling, λ_tr, over the square of the plasma energy in eV, times 0.91 for how fully 300 K excites the phonons, and times 0.98 for the rest: the current favours the states that scatter least, and the bands change within kT of the Fermi level. The rise with temperature and the value at 77 K are by Ziman's formula, which at 77 K lay 10 to 80% above the full Boltzmann equation in our tests.", "The wire is a square one along a, the best of three directions at right angles, whose walls scatter every electron diffusely. Wires in other directions may differ: in our two tests on cubic metals, they gave up to 7% more in NiAl, and about twice as much in ReO₃.", "The mean free path isn't scaled to the converged plasma energy, and its convergence with the mesh for the Fermi surface wasn't checked. With an eighth of the points on the mesh for the Fermi surface, the resistivity comes out within 1%, and the wire's differs by under 1%. The full mesh's density of states is within 3% of the converged one. The phonons' own mesh wasn't refined. At q = (0.5, 0, 0) and q = (0.5, 0, 0.5) in the reciprocal axes of the cell that is given, where a distortion would double the primitive cell, the phonons are merely interpolated, so an instability there could be missed."]}, "run_times": {"this_property": ["r²SCAN single point, 2 runs (8 atoms): 6 s (108 k-points) and 20 s (864 k-points) on 4 vCPUs (Intel Xeon).", "r²SCAN relaxation (8 atoms, 405 k-points, 5 steps): 40 s on 4 vCPUs (Intel Xeon).", "r²SCAN relaxation (8 atoms, 864 k-points, 5 steps): 15 s on 16 vCPUs (Intel Xeon).", "r²SCAN DFPT electron–phonon coupling with its ground state, Boltzmann resistivity and Eliashberg equations (8 atoms, 486 k-points, 18-point q-mesh, 9,216-point fine k- and q-mesh): 12 min on 60 vCPUs (Intel Xeon).", "Together these used 12 vCPU-hours."]}}